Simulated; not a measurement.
{"property": "binding of a point defect to a dislocation", "host": "SiC", "host_structure": "4H", "dislocation": "basal 90° Shockley partial", "burgers_vector": "1/3⟨1-100⟩, 1.78 Å long", "line": "⟨11-20⟩", "glide_plane": "(0001)", "core": "C core", "form": "glide set, with the single-period reconstruction, which in r²SCAN lies 0.08 eV/Å above the lowest form found", "defect": "Ge in place of Si", "series": ["Substitutes for Si, and its vacancy, at the basal 90° Shockley partial (C core; single period) in 4H-SiC, by defect", "Ge in place of Si at the dislocations of 4H-SiC, by dislocation"], "definition": "The defect's energy in the perfect crystal less that at its best place found at the core, each over the same cell without it, so that a positive value means attraction. The defect is defined by the atoms added and removed, and may take any shape. The main value has the Fermi level at the middle of each method's own gap, and on each side the charge that HSE06 makes stable there, among those found. The cores' own bands keep their filling.", "cell": "A periodic cell of 896 atoms, 12.3 Å long along the line, has two straight dislocations of opposite sign, joined by a ribbon of single Shockley stacking fault. Each lies 19 Å from the nearest other, and the cell was strained to cancel its mean stress, except along the line. The two cores are chemically unlike. One dislocation takes the defect.", "method": "Plane-wave PAW DFT in our DFT code, at 0 K, with no vibrations or spin–orbit coupling. Every run has a cutoff of 330 eV (the middle of its fade, and below the program's default for many elements) and Gaussian smearing of 0.01 eV. r²SCAN relaxed the structures, at its own lattice. The values in HSE06 and a dielectric-dependent r²SCAN hybrid (15.1% exact exchange, which is 1/ε∞ in r²SCAN) are single points on those. Each supercell's energy follows our DFT code's search for lower electronic states, magnetic ones included. The reference is a perfect supercell of 896 atoms with the same length along the line. Forces are under 0.02 eV/Å, at the k-point (¼, ¼, ¼). Charged cells have Kumagai and Oba's correction, with r²SCAN's static permittivity (a mean of 10.0), and the two cells are aligned by the potential at the atoms farthest from the cores. A charge counts only where our own test finds its carriers bound to the defect, and not spread through the cell or along a core. A carrier that only a hybrid's own relaxation would trap is missed.", "search": "At the core the learned potential PET-MAD made 56 relaxations, from unlike sites and from random leaps. At each charge of the main search another learned potential relaxed 33 starts. DFT relaxed 19 structures: the lowest of those and some sites picked for their strain or bonding, and at other charges its own lowest and some with a bond opened. The perfect crystal was searched likewise, with 6 in DFT.", "known_errors": "This kind of calculation missed its small check against measurements. In Si, r²SCAN binds neutral O 44% and neutral B 90% more strongly than measured, and neutral Au 53% more weakly, though measurements average over sites. A weaker check of sites, mostly against images of nitride alloys, passed with 9 of 10: in eight cases in GaN, AlN and diamond (four from one experiment) r²SCAN puts the solute on the observed side of the core, as its size alone would, and in GaN it picks the dislocation that gathers more Al, but not the one that gathers more Mg. Binding energies in other hosts, and the charge levels, are unchecked. In 15 repeats, a cell with 1.8 times the atoms changed r²SCAN's binding by 0.025 eV (3%) on average, and by up to 0.08 eV (20%) for a charged dopant in GaAs. In 5, a longer line changed it by 0.016 eV (1%) on average. In 29 random cases, two searches from different seeds, one twice as wide and neither with exchanges of atoms, gave main values within 0.05 eV in 25. For a vacancy and an interstitial in SiC they differed by 0.6 and 0.7 eV (19 and 66%). In 6 cases the energy at some charge differed by over 0.1 eV, so the other charges and the levels are less sure. On 67 bindings in 14 semiconductors, r²SCAN in VASP differed by 0.024 eV (2%) on average, and at most by 0.18 eV (43%), for Cu in InP. That leaves out five in which VASP ended in another spin state, and those in which it gave no value. In 58 tests of r²SCAN, PBEsol and RPBE on small cells, these settings gave forces within 0.5% of those at 600 eV with the default cores.", "charge": {"at_the_core": 0, "in_the_perfect_crystal": 0}, "binding_energy_eV": {"r²SCAN": 0.26, "HSE06": 0.26, "dielectric-dependent r²SCAN hybrid": 0.26}, "agreement": "All find attraction. They span 0.00 eV, or 0% of their mean size.", "by_charge": {"+2": {"r²SCAN at the core": "leaves holes in a band", "r²SCAN in the perfect crystal": "leaves holes in a band"}, "0": {"r²SCAN at the core": "4 C at 1.95–2.03 Å, 0.0 μB", "r²SCAN in the perfect crystal": "4 C at 1.95–1.96 Å, 0.0 μB", "binding_eV": {"r²SCAN": 0.26, "HSE06": 0.26}}, "−1": {"r²SCAN at the core": "4 C at 1.96–2.02 Å, 1.0 μB, but not stable while the clean core is neutral, so the core itself may hold these carriers", "r²SCAN in the perfect crystal": "not calculated"}, "−2": {"r²SCAN at the core": "leaves electrons in a band", "r²SCAN in the perfect crystal": "leaves electrons in a band"}}, "charge_levels": {"about": "Transitions between the charges that count, in eV above the perfect crystal's valence edge, so with no shallow, hydrogen-like ones. HSE06 has only the charges that r²SCAN makes stable in or near its gap, at the core or in the crystal. The core's are given only within the window in which the clean core stays neutral, as judged by the clean array's bands and by opening a bond to trap two carriers.", "r²SCAN": {"crystal's_gap": 2.61, "in_the_perfect_crystal": "none found", "window": [0.51, 2.07], "at_the_core": "none found", "binding_eV_with_the_Fermi_level_at_the_window's_ends": [0.26, 0.26]}, "HSE06": {"crystal's_gap": 3.14, "in_the_perfect_crystal": "none found", "window": [0.51, 2.61], "at_the_core": "none found", "binding_eV_with_the_Fermi_level_at_the_window's_ends": [0.26, 0.26]}}, "by_place": {"about": "r²SCAN's binding at each unlike place that it relaxed, with the charge 0 there and in the perfect crystal. The crystal has hexagonal and cubic sites, and the reference is the lower, so a place of the other sort includes their difference.", "columns": ["x from the core's middle (Å)", "y", "the clean site's volume (% over the crystal's)", "nearest atoms", "binding (eV)"], "rows": [[0.4, 3.1, 6.3, "4 C at 1.95–2.03 Å", 0.26], [-1.7, 0.6, 2.1, "4 C at 1.89–2.08 Å", 0.17], [1.6, 0.6, 2.7, "4 C at 1.89–2.06 Å", 0.14], [-5.8, -9.4, 0.3, "4 C at 1.95 Å", -0.04, "between the dislocations"], [1.2, -2.0, -5.9, "4 C at 1.90–1.97 Å", -0.19]]}, "structures_in_r²SCAN": {"about": "Of the main states. Atoms are given in Å from the guest, with z along the line, and at the core y normal to (0001). The crystal's nearest neighbours are 1.89 Å apart. A Löwdin charge depends on its basis, and suits only a comparison of the two places.", "clean_core": {"period_ang": 3.08, "in_6.16_ang_of_line": {"rings_of_3_4_5_or_7_atoms": {"5": 2, "7": 6}, "atoms_without_their_four_usual_neighbours": {"C bonded to 1 C and 3 Si": 4}}, "shortest_and_longest_bonds_ang": {"Si–C": [1.82, 1.99], "C–C": [1.72, 1.72]}, "least_and_greatest_bond_angle_deg": [96, 134]}, "at_the_core": {"ang_from_the_core's_middle": 3.1, "side": "away from the extra half-plane (stretched)", "clean_site's_Voronoi_volume_percent_over_the_crystal's": 6.3, "clean_site's_neighbours": {"C": 4}, "electron's_potential_energy_at_the_clean_site_over_the_far_atoms'_eV": -0.33, "nearest_atoms": "4 C at 1.95–2.03 Å", "ang_off_its_site": 0.02, "host_atoms_that_moved_over_0.3_bonds": 0, "Lowdin_charge_e": 0.87, "moment_added_to_the_cell_muB": 0.0, "atoms": ["Ge 0.00 0.00 0.00", "C 1.00 -0.63 -1.55", "C -0.01 2.00 -0.04", "C 1.01 -0.63 1.63", "C -1.92 -0.61 -0.19", "Si 1.18 -2.51 -1.27", "Si 0.01 0.00 3.08", "Si -2.78 0.08 1.37", "Si 0.01 0.00 -3.10", "Si -0.91 2.61 1.49", "Si 2.78 0.08 -1.51", "Si 1.79 2.62 -0.02", "Si -0.91 2.61 -1.60", "Si 2.78 0.08 1.58", "Si -2.06 -2.50 -0.41", "Si -2.78 0.08 -1.72", "C 0.36 -3.26 0.38", "Si 1.18 -2.52 1.83"]}, "in_the_perfect_crystal": {"nearest_atoms": "4 C at 1.95–1.96 Å", "ang_off_its_site": 0.0, "host_atoms_that_moved_over_0.3_bonds": 0, "Lowdin_charge_e": 0.89, "moment_added_to_the_cell_muB": 0.0, "relaxation_volume_from_the_cell's_pressure_ang3": 3.0, "atoms": ["Ge 0.00 0.00 0.00", "C -0.92 -0.66 -1.59", "C -0.92 -0.66 1.59", "C 1.84 -0.66 0.00", "C 0.00 1.96 0.00", "Si 0.00 0.00 3.09", "Si 0.00 0.00 -3.09", "Si -2.68 0.00 -1.55", "Si 2.68 0.00 1.54", "Si 2.68 0.00 -1.54", "Si -2.68 0.00 1.55", "Si -0.89 2.53 1.55", "Si -0.89 2.53 -1.55", "Si 1.78 2.53 0.00", "Si -0.89 -2.53 1.55", "Si -0.89 -2.53 -1.55", "Si 1.79 -2.53 0.00"]}}, "run_times": ["r²SCAN relaxation of the host alone in the dipole's cell, with a search for lower electronic states, in our DFT code (896 atoms): 529 s on 32 vCPUs (AMD EPYC).", "a search of a defect's sites and shapes, with the learned potential PET-MAD, 2 runs (896 atoms): 244 to 246 s each on 16 vCPUs (AMD EPYC, Intel Xeon).", "r²SCAN relaxation of the defect in the dipole's cell, with a search for lower electronic states, in our DFT code, 19 runs (896 atoms): 32 to 178 s each on one H100.", "relaxations with a learned potential, and not DFT, 7 runs (896 atoms): 5 to 10 s each on one shared H100.", "r²SCAN relaxation of the host after the guest has left, in the dipole's cell, with a search for lower electronic states, in our DFT code (896 atoms): 33 s on one H100.", "HSE06 single point of the defect in the dipole's cell, with a search for lower electronic states, in our DFT code, 2 runs (896 atoms): 61 to 62 s each on one H100.", "HSE06 single point of the host alone in the dipole's cell, with a search for lower electronic states, in our DFT code (896 atoms): 61 s on one H200.", "r²SCAN relaxation of carriers that the clean core traps, in the dipole's cell, with a search for lower electronic states, in our DFT code, 2 runs (896 atoms): 3,020 to 3,118 s each on 32 vCPUs (AMD EPYC).", "dielectric-dependent r²SCAN hybrid single point of the defect in the dipole's cell, with a search for lower electronic states, in our DFT code (896 atoms): 86 s on one H100.", "dielectric-dependent r²SCAN hybrid single point of the host alone in the dipole's cell, with a search for lower electronic states, in our DFT code (896 atoms): 83 s on one H100.", "r²SCAN relaxation of the host alone in the perfect supercell, with a search for lower electronic states, in our DFT code (896 atoms): 455 s on 32 vCPUs (AMD EPYC).", "r²SCAN relaxation of the defect in the perfect supercell, with a search for lower electronic states, in our DFT code, 6 runs (896 atoms): 31 to 39 s each on one H100.", "HSE06 single point of the defect in the perfect supercell, with a search for lower electronic states, in our DFT code (896 atoms): 63 s on one H100.", "HSE06 single point of the host alone in the perfect supercell, with a search for lower electronic states, in our DFT code (896 atoms): 61 s on one H200.", "dielectric-dependent r²SCAN hybrid single point of the defect in the perfect supercell, with a search for lower electronic states, in our DFT code (896 atoms): 87 s on one H100.", "dielectric-dependent r²SCAN hybrid single point of the host alone in the perfect supercell, with a search for lower electronic states, in our DFT code (896 atoms): 88 s on one H100."]}